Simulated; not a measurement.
{"conductor": "RuAl (CsCl type)", "grain_boundary": "asymmetric 43.1° boundary (3 -15 5)/(13 -9 3) (Σ37)", "series": ["Asymmetric high-angle grain boundaries in RuAl (CsCl type)", "The asymmetric 43.1° boundary (3 -15 5)/(13 -9 3) (Σ37) in cubic conductors"], "method_of_the_energies": "Plane-wave PAW DFT in our DFT code, at 0 K, without vibrations or spin–orbit coupling. The periodic cell has 330 atoms, and two boundaries about 16 Å apart, which an inversion makes alike. r²SCAN relaxed its atoms (to 0.015 eV/Å, on a coarser mesh, and without the program's test for saddles) and its third vector. The energies are single points on a mesh of 14 k-points in the whole zone, in a single layer along the normal, with a Gaussian smearing of 0.15 eV extrapolated to none, and with the search for lower electronic states on. Those in PBEsol and RPBE are on r²SCAN's structures, scaled evenly to each method's own bulk volume. The plane waves fade out smoothly around 450 eV in r²SCAN, 450 eV in PBEsol and 450 eV in RPBE. The boundary's energy is the excess over the perfect crystal, on the same k-points in the plane, so that much of their error cancels.", "method_of_the_resistance": "Landauer transmission at zero bias between two semi-infinite perfect crystals, from plane-wave PAW DFT in our DFT code, in r²SCAN, PBEsol and LAK (the meta-GGA of Lebeda, Aschebrock and Kümmel), all on one structure. The junction's potential comes from a slab of 490 atoms, with about 15 Å or more of each crystal, k-points that span 38 Å or more, a Gaussian smearing of 0.1 eV and no search for lower electronic states. Each crystal's potential comes from a bulk run of its own. The plane waves fade out smoothly around 450 eV in r²SCAN, 360 eV in PBEsol and 570 eV in LAK. The conductance per area, G, is averaged over the electrons' energies at 300 K, with the atoms at rest, and is summed over 32 inequivalent k-points in r²SCAN, on a fixed mesh of 10×6. With G₁ and G₂ the perfect crystals' ballistic conductances, the specific resistance is 1/G − (1/G₁ + 1/G₂)/2, a formula that takes the arriving electrons' directions to be randomised. 1 fΩ m² is 10⁻¹⁵ Ω m². The junction is one boundary of the periodic cell, cut midway to the next on each side, and not relaxed again. The program's second, refined self-consistent run was left out.", "structure_found_by": "Learned potentials only proposed the structures. 4 independent searches, and one more from their best, made 11,404 trials on the learned NEP89 and PET-MAD-XS, many with annealing, that varied the grains' slide and the boundary's number of atoms, and exchanged unlike atoms, at the crystal's own composition. The learned PET-MAD ranked the best, and another learned potential annealed the lowest again. r²SCAN relaxed 13 candidates, and this is the lowest that ended soundly, as the relaxation's mesh ranked them. No larger repeat was tried, and the search kept the boundary to a layer about 10 Å thick.", "tests": "These tests began from our usual meshes, which have a single layer of k-points along the normal. We tested one randomly drawn high-angle boundary in each of nine conductors, in r²SCAN. Grains about 1.7 times as thick changed the energy by at most 3%. Outside MoSi2, they changed the resistance by 4% in Cu and by under 2% in the rest. In six, 18 Å of each crystal in place of 11, and a finer sum over k-points, each changed the resistance by under 1%. MoSi2's changed by 7% with a longer slab and by 2% with a finer sum. Searches twice as long, from other seeds, changed the energy by at most 1.9% for eight boundaries in elemental metals and eight in compounds, but two of their resistances by 5 and 9%. For one boundary each in CoAl, RhAl, IrAl, NiSi and NiSi2, 22 Å of each crystal in place of 15 changed the resistance by at most 0.4%, though a crystal's potential had strayed by up to 0.5 eV. On 15 ordered grain boundaries in 11 conductors, 25 Å of each crystal in the slab changed the resistance by at most 0.5%. As a second code, SIESTA with TBtrans repeated 21 of our smaller general boundaries and faults in PBEsol, on the same structures and by the same formula. Of those, 9 had guests, and all were drawn at random. Our DFT code's whole resistance differed from SIESTA's by a median 0.9%, and by at most 19%.", "lab_check": "We found no usable measurement of the resistance of a boundary or fault in such a compound. On elemental metals' clean boundaries this method missed its lab check, as in earlier studies, since real polycrystals resisted up to several times as much. These energies haven't been compared with measurements.", "geometry": {"chosen": "At random, from the boundaries with unlike planes on the two sides that fit a small periodic cell, are turned by over 15° and lie over 10° from a symmetric one, leaving out those near Σ3 to Σ11. It stands for a general boundary, but isn't a draw from a real film's.", "lower grain": {"plane": "(3 -15 5)", "along_x": "[0 -1 -3]"}, "upper grain": {"plane": "(13 -9 3)", "along_x": "[0 -1 -3]"}, "disorientation_deg": 43.1, "that_smallest_equivalent_rotation's_axis_from_the_boundary's_normal_deg": 90, "sigma": 37, "largest_strain_of_either_grain_in_the_plane_percent": 0.0, "r²SCAN_lattice_constants_A": [2.983, 2.983, 2.983]}, "energy_J_m2": {"r²SCAN": 1.73, "PBEsol": 1.73, "RPBE": 1.55}, "resistance": {"r²SCAN": {"specific_resistance_fOhm_m2": 1.61, "conductance_per_fOhm_m2": 0.4233, "perfect_crystal's_ballistic_conductance_per_fOhm_m2": {"lower grain": 1.32, "upper grain": 1.35}, "percent_of_channels_reflected": {"lower grain": 67.8, "upper grain": 68.7}, "percent_that_must_reflect_for_want_of_a_channel_at_the_same_wavevector_of_this_cell": {"lower grain": 3.0, "upper grain": 5.0}, "change_in_the_resistance_on_every_other_k_point_percent": 0.4}, "PBEsol": {"specific_resistance_fOhm_m2": 1.53, "conductance_per_fOhm_m2": 0.439, "perfect_crystal's_ballistic_conductance_per_fOhm_m2": {"lower grain": 1.32, "upper grain": 1.36}, "percent_of_channels_reflected": {"lower grain": 66.8, "upper grain": 67.8}, "percent_that_must_reflect_for_want_of_a_channel_at_the_same_wavevector_of_this_cell": {"lower grain": 3.0, "upper grain": 6.0}, "change_in_the_resistance_on_every_other_k_point_percent": 0.5}, "LAK": {"specific_resistance_fOhm_m2": 1.72, "conductance_per_fOhm_m2": 0.4047, "perfect_crystal's_ballistic_conductance_per_fOhm_m2": {"lower grain": 1.31, "upper grain": 1.35}, "percent_of_channels_reflected": {"lower grain": 69.1, "upper grain": 69.9}, "percent_that_must_reflect_for_want_of_a_channel_at_the_same_wavevector_of_this_cell": {"lower grain": 3.0, "upper grain": 5.0}, "change_in_the_resistance_on_every_other_k_point_percent": 0.0}}, "its_range_across_methods_as_percent_of_their_mean": 11.5, "resistivity_that_one_such_boundary_across_a_line_every_10_nm_would_add_uOhm_cm": {"r²SCAN": 16.1, "PBEsol": 15.3, "LAK": 17.2}, "resistance_over_that_of_a_wall_that_scatters_every_electron_at_random": {"r²SCAN": 2.2, "PBEsol": 2.1, "LAK": 2.3}, "copper_by_the_same_methods": {"of": "the same boundary", "specific_resistance_fOhm_m2": {"r²SCAN": 0.206, "PBEsol": 0.205, "LAK": 0.211}, "this_one's_over_that": {"r²SCAN": 7.8, "PBEsol": 7.5, "LAK": 8.2}}, "another_form_of_this_boundary": {"about": "In r²SCAN, the highest form on which one of the searches ended, as the relaxation's mesh ranked them.", "energy_J_m2": 1.74, "specific_resistance_fOhm_m2": 1.64}, "the_boundary": {"about": "In r²SCAN, against the perfect crystal with as many atoms. An atom is disturbed if its dozen or so nearest neighbours lie, as a root mean square, over 0.26 Å from their places on either side, where one of the wrong element counts as missing.", "repeat's_area_A2": 143.2, "excess_volume_A3_per_A2": 0.32, "disturbed_atoms_per_nm2": 39.8, "thickness_of_their_layer_A": 7.0, "change_in_pairs_within_2.78_A_per_nm2": {"Al–Al": 8.4, "Al–Ru": -37.0, "Ru–Ru": 13.3}, "shortest_distances_A": {"Al–Al": {"here": 2.46, "in_the_bulk": 2.98}, "Al–Ru": {"here": 2.32, "in_the_bulk": 2.58}, "Ru–Ru": {"here": 2.41, "in_the_bulk": 2.98}}, "roomiest_hole's_distance_to_its_atoms_A": {"here": 2.2, "in_the_bulk": 1.67}}, "structure": {"repeat_in_the_plane_A": [[9.4332, 0.0, 0.0], [-0.9433, 15.1813, 0.0]], "lower_crystal": {"fills_the_heights_below_A": -0.046, "vectors_A": [[-9.4332, 0.0, 0.0], [0.9433, -15.1813, 0.0], [2.83, 6.0374, 0.1854]], "atoms_A": [["Ru", 0.0, 0.0, 0.0], ["Al", -1.887, 1.641, -0.649]]}, "atoms_between_A": [["Ru", 0.0, 0.0, 0.0], ["Al", 0.929, 10.589, 0.097], ["Ru", 2.831, 6.046, 0.192], ["Al", 4.723, 1.479, 0.266], ["Ru", 5.664, 12.055, 0.342], ["Al", 7.55, 7.505, 0.464], ["Ru", 0.0, 2.947, 0.563], ["Al", 0.927, 13.544, 0.674], ["Ru", 2.826, 8.969, 0.758], ["Al", 4.723, 4.419, 0.843], ["Ru", 5.657, 15.009, 0.915], ["Al", 7.535, 10.42, 1.031], ["Ru", 0.012, 5.864, 1.11], ["Al", 1.882, 1.28, 1.203], ["Ru", 2.815, 11.87, 1.284], ["Al", 4.721, 7.326, 1.393], ["Ru", 6.626, 2.765, 1.458], ["Al", 7.555, 13.346, 1.545], ["Ru", 0.0, 8.795, 1.682], ["Al", 1.889, 4.231, 1.776], ["Ru", 2.836, 14.834, 1.857], ["Al", 4.72, 10.261, 1.948], ["Ru", 6.61, 5.699, 2.038], ["Al", 8.491, 1.104, 2.104], ["Ru", -0.022, 11.707, 2.232], ["Al", 1.892, 7.162, 2.329], ["Ru", 3.783, 2.587, 2.408], ["Al", 4.719, 13.135, 2.415], ["Ru", 6.592, 8.615, 2.618], ["Al", 8.476, 4.07, 2.711], ["Ru", -0.018, 14.659, 2.834], ["Al", 1.853, 10.116, 2.921], ["Ru", 3.764, 5.516, 2.997], ["Al", 5.671, 1.012, 3.001], ["Ru", 6.593, 11.555, 3.179], ["Al", 8.488, 6.959, 3.217], ["Ru", 0.911, 2.399, 3.339], ["Al", 1.838, 12.964, 3.362], ["Ru", 3.774, 8.46, 3.545], ["Al", 5.7, 3.898, 3.55], ["Ru", 6.536, 14.491, 3.672], ["Al", 8.47, 9.946, 3.831], ["Ru", 0.93, 5.346, 3.924], ["Al", 2.814, 0.859, 3.93], ["Ru", 3.763, 11.408, 4.103], ["Al", 5.585, 6.759, 4.172], ["Ru", 7.554, 2.167, 4.276], ["Al", 8.404, 12.829, 4.31], ["Al", 2.78, 3.713, 4.441], ["Ru", 3.748, 14.349, 4.469], ["Ru", 0.923, 8.281, 4.475], ["Al", 5.632, 9.757, 4.704], ["Ru", 7.519, 5.149, 4.907], ["Al", 9.304, 0.533, 4.919], ["Al", 2.823, 6.695, 5.051], ["Ru", 0.846, 11.353, 5.181], ["Al", 5.628, 12.714, 5.222], ["Ru", 4.714, 2.113, 5.234], ["Ru", 7.476, 8.048, 5.315], ["Al", 0.07, 3.49, 5.406], ["Ru", 0.965, 14.264, 5.499], ["Al", 2.792, 9.611, 5.515], ["Ru", 4.637, 4.768, 5.802], ["Ru", 6.47, 0.291, 5.866], ["Al", -0.091, 6.532, 5.916], ["Al", 2.865, 12.61, 6.06], ["Ru", 7.538, 11.105, 6.166], ["Al", 6.66, 3.191, 6.234], ["Al", 0.003, 9.398, 6.412], ["Ru", 3.785, 0.341, 6.576], ["Al", 6.251, 6.329, 6.755], ["Ru", 4.324, 7.948, 6.802], ["Ru", 2.299, 3.165, 6.925], ["Ru", 4.748, 10.756, 6.958], ["Ru", -0.74, 13.333, 6.96], ["Al", 6.598, 9.08, 7.196], ["Al", 1.27, 0.843, 7.231], ["Al", 3.092, 5.632, 7.432], ["Ru", 8.761, 2.464, 7.548], ["Ru", 1.417, 7.462, 7.645], ["Ru", 6.123, 12.873, 7.65], ["Al", 7.964, 0.058, 7.817], ["Al", 0.458, 4.798, 7.906], ["Al", 2.368, 9.724, 8.118], ["Ru", 5.949, 1.756, 8.168], ["Ru", 0.326, 11.331, 8.271], ["Al", 4.292, 14.476, 8.279], ["Ru", 8.067, 6.613, 8.281], ["Ru", 3.179, 12.15, 8.371], ["Al", 7.037, 4.174, 8.572], ["Al", 1.275, 13.787, 8.666], ["Al", -0.535, 8.934, 8.834], ["Al", 4.139, 3.388, 8.842], ["Ru", 3.233, 0.978, 8.903], ["Ru", 5.127, 5.764, 8.916], ["Ru", 6.943, 10.592, 9.04], ["Al", 6.061, 8.035, 9.359], ["Ru", 0.388, 0.173, 9.424], ["Al", 1.3, 2.599, 9.427], ["Al", 7.955, 12.949, 9.436], ["Ru", 2.286, 4.992, 9.586], ["Al", 3.254, 7.412, 9.606], ["Ru", 4.259, 9.795, 9.656], ["Al", 5.167, 12.213, 9.96], ["Al", 7.901, 1.859, 10.02], ["Ru", 6.058, 14.627, 10.032], ["Ru", 8.906, 4.237, 10.131], ["Al", 0.419, 6.645, 10.181], ["Ru", 1.388, 9.02, 10.323], ["Ru", 3.209, 13.854, 10.505], ["Al", 2.242, 11.371, 10.514], ["Al", 5.123, 1.083, 10.635], ["Ru", 6.015, 3.469, 10.703], ["Al", 7.008, 5.863, 10.772], ["Al", -0.538, 10.685, 10.926], ["Ru", 7.957, 8.259, 10.945], ["Ru", 0.422, 13.059, 11.046], ["Al", 2.267, 0.29, 11.208], ["Ru", 3.208, 2.705, 11.224], ["Al", 4.17, 5.103, 11.328], ["Ru", 5.084, 7.482, 11.48], ["Al", 6.056, 9.903, 11.517], ["Ru", 7.011, 12.289, 11.67], ["Al", 7.958, 14.7, 11.764], ["Ru", 0.379, 1.936, 11.78], ["Al", 1.331, 4.335, 11.918], ["Ru", 2.286, 6.736, 11.964], ["Al", 3.238, 9.146, 12.081], ["Ru", 4.173, 11.531, 12.189], ["Al", 5.098, 13.941, 12.31], ["Ru", 7.0, 1.175, 12.377], ["Al", 7.932, 3.577, 12.451], ["Ru", 8.883, 5.979, 12.533], ["Al", 0.418, 8.37, 12.658], ["Ru", 1.321, 10.77, 12.754], ["Al", 2.289, 13.177, 12.837], ["Ru", 4.163, 0.411, 12.936], ["Al", 5.101, 2.807, 13.02], ["Ru", 6.048, 5.213, 13.105], ["Al", 6.99, 7.61, 13.229], ["Ru", 7.942, 10.024, 13.286], ["Al", -0.531, 12.43, 13.388], ["Ru", 0.402, 14.819, 13.499], ["Al", 2.269, 2.049, 13.554], ["Ru", 3.223, 4.44, 13.662], ["Al", 4.149, 6.842, 13.773], ["Ru", 5.108, 9.253, 13.854], ["Al", 6.046, 11.653, 13.961], ["Ru", 6.995, 14.059, 14.057], ["Al", 8.895, 1.286, 14.12], ["Ru", 0.386, 3.689, 14.226], ["Al", 1.339, 6.095, 14.288], ["Ru", 2.283, 8.495, 14.413], ["Al", 3.219, 10.896, 14.499], ["Ru", 4.162, 13.298, 14.612], ["Al", 6.049, 0.526, 14.688], ["Ru", 6.999, 2.927, 14.787], ["Al", 7.94, 5.338, 14.853], ["Ru", 8.889, 7.736, 14.967], ["Al", 0.387, 10.138, 15.063], ["Ru", 1.344, 12.543, 15.158], ["Al", 2.283, 14.946, 15.254], ["Ru", 4.16, 2.17, 15.341], ["Al", 5.107, 4.57, 15.421], ["Ru", 6.049, 6.97, 15.526], ["Al", 6.996, 9.377, 15.616]], "upper_crystal": {"fills_the_heights_above_A": 15.662, "vectors_A": [[-9.4332, 0.0, 0.0], [0.9433, -15.1813, 0.0], [1.8866, 4.8064, 0.1854]], "atoms_A": [["Ru", -0.551, 7.735, 14.967], ["Al", -2.438, 9.377, 15.616]]}}, "run_times": ["r²SCAN relaxation of the bulk, in our DFT code (2 atoms): 8 s on 16 vCPUs (AMD EPYC).", "search for the boundary's low forms, on the learned potentials NEP89, PET-MAD-XS and PET-MAD, 5 runs: 7,944 to 7,986 s each on 32 vCPUs (AMD EPYC, Intel Xeon).", "anneals by molecular dynamics, and relaxations with a learned potential, and not DFT, 3 runs (322 to 330 atoms): 649 to 925 s each on one shared H100.", "r²SCAN relaxation of a form of the boundary, in our DFT code, 8 runs (322 to 330 atoms): 232 to 734 s each on 16 vCPUs (AMD EPYC, Intel Xeon, Intel Xeon 6975P-C, Intel Xeon Platinum 8375C, Intel Xeon Platinum 8488C).", "r²SCAN single points of the grains' perfect crystals, in our DFT code, 2 runs (2 atoms): 13 to 65 s each on 16 vCPUs (Intel Xeon, Intel Xeon Platinum 8488C).", "r²SCAN relaxation of a form of the boundary, in our DFT code, 5 runs (322 to 342 atoms): 13 to 21 s each on one H100.", "r²SCAN single point of the bicrystal, in our DFT code, 2 runs (322 to 330 atoms): 3,826 to 5,369 s each on 32 vCPUs (AMD EPYC, AMD EPYC 9755).", "PBEsol relaxation of the bulk, in our DFT code (2 atoms): 6 s on 16 vCPUs (AMD EPYC).", "PBEsol single point of the bicrystal, in our DFT code (330 atoms): 1,805 s on 32 vCPUs (Intel Xeon).", "PBEsol single points of the grains' perfect crystals, in our DFT code (2 atoms): 44 s on 16 vCPUs (Intel Xeon 6975P-C).", "RPBE relaxation of the bulk, in our DFT code (2 atoms): 6 s on 16 vCPUs (AMD EPYC).", "RPBE single point of the bicrystal, in our DFT code (330 atoms): 1,619 s on 32 vCPUs (Intel Xeon).", "RPBE single points of the grains' perfect crystals, in our DFT code (2 atoms): 46 s on 16 vCPUs (Intel Xeon 6975P-C).", "r²SCAN transmission in our DFT code, 2 runs (486 to 490 atoms): 543 to 561 s each on one H100.", "PBEsol transmission in our DFT code (490 atoms): 313 s on one H100.", "LAK transmission in our DFT code (490 atoms): 846 s on one H100."]}